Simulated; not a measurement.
{"material": "amorphous Si₁₅As₆Se₇₉", "nominal_atomic_percent": {"As": 6.0, "Se": 79.0, "Si": 15.0}, "how_its_cells_were_made": "A learned potential (a NEP) cooled 6 melts of about 100 atoms (starting temperature 1200 K) at 0.7 K/ps, under 0.3 GPa, and another, PET-MAD, annealed them. VASP, in r²SCAN+rVV10 without spin, then relaxed each glass's atoms and volume at 0 K. The melts were cooled under a load, which was chosen to bring six trial glasses near their measured densities. So fast a quench leaves more disorder than a real glass has, and the composition may really crystallise or unmix.", "cell": "Number 4 of 6. One cell's values scatter about the glass's.", "atoms_in_the_cell": {"As": 6, "Se": 79, "Si": 15}, "structure": {"method": "A learned potential's quench, last relaxed in r²SCAN+rVV10 by our DFT code.", "cubic_cell_side_angstrom": 14.495, "positions_angstrom": {"As": [[6.21, 3.8, 6.43], [5.16, 9.15, 10.95], [8.38, 4.52, 1.21], [7.88, 8.56, 0.86], [5.15, 2.15, 3.38], [9.57, 5.66, 10.22]], "Se": [[6.49, 6.18, 6.71], [0.61, 1.22, 1.89], [3.32, 5.08, 11.83], [12.95, 13.77, 4.33], [5.03, 9.54, 8.54], [11.88, 12.02, 8.18], [13.18, 1.74, 11.54], [8.23, 3.43, 7.72], [10.18, 1.96, 4.47], [7.18, 11.77, 2.28], [1.6, 3.49, 11.41], [14.46, 6.12, 13.24], [6.88, 0.3, 0.47], [10.32, 6.0, 0.83], [7.26, 1.88, 9.19], [1.81, 11.47, 8.5], [4.67, 6.76, 5.33], [13.35, 12.7, 0.23], [2.79, 5.2, 1.19], [11.55, 5.3, 6.77], [5.24, 11.16, 3.56], [3.67, 2.35, 14.31], [12.32, 3.67, 10.58], [4.25, 11.33, 11.45], [10.44, 5.8, 3.18], [4.95, 13.32, 8.24], [2.61, 9.41, 4.72], [3.14, 8.64, 2.58], [1.57, 14.26, 5.93], [6.84, 4.04, 13.88], [8.27, 12.78, 10.01], [6.48, 10.52, 0.46], [10.46, 14.1, 12.72], [9.98, 6.96, 12.3], [11.78, 9.95, 5.33], [13.83, 9.02, 1.11], [14.33, 7.9, 6.55], [4.48, 0.97, 11.01], [5.96, 11.32, 5.73], [1.85, 7.68, 7.76], [8.28, 13.25, 12.34], [9.44, 12.95, 5.32], [1.41, 14.49, 12.91], [6.47, 7.14, 13.97], [1.61, 6.79, 2.42], [5.12, 13.48, 14.12], [2.66, 8.33, 13.6], [12.17, 1.52, 7.51], [12.84, 7.1, 9.9], [0.21, 4.44, 8.05], [3.11, 3.04, 4.38], [7.15, 7.55, 2.94], [9.3, 7.76, 3.88], [1.45, 13.55, 9.57], [7.52, 9.54, 11.36], [10.01, 13.69, 1.78], [11.07, 8.4, 8.94], [10.65, 10.56, 14.01], [12.58, 2.08, 13.82], [3.55, 13.5, 1.38], [3.14, 2.15, 7.9], [7.16, 5.83, 10.51], [13.98, 9.85, 12.22], [11.1, 10.54, 9.86], [6.87, 3.66, 4.12], [0.88, 10.99, 4.34], [1.93, 13.01, 3.93], [7.52, 9.49, 5.78], [11.23, 10.61, 3.13], [11.2, 2.72, 2.45], [9.48, 2.39, 0.89], [8.68, 10.19, 7.7], [9.96, 3.39, 10.93], [9.02, 0.21, 9.0], [7.31, 1.84, 13.19], [13.75, 2.9, 4.72], [2.86, 5.9, 6.55], [5.26, 0.41, 5.09], [14.34, 3.02, 0.55]], "Si": [[2.26, 0.65, 0.44], [0.36, 8.33, 13.68], [7.77, 7.38, 12.08], [3.27, 1.26, 5.79], [2.23, 6.08, 13.6], [10.38, 11.3, 6.58], [3.98, 11.45, 9.19], [2.77, 1.73, 12.31], [12.21, 1.26, 5.22], [13.35, 6.27, 7.82], [13.02, 3.53, 6.8], [3.4, 0.23, 9.12], [10.99, 12.8, 3.64], [12.95, 10.52, 14.14], [11.08, 12.76, 14.47]]}}, "density": {"method": "The volume that VASP's r²SCAN+rVV10 gave after the learned potential's quench.", "known_error": "It was about 4% under the measured density in 32 chalcogenide glasses and films.", "g_per_cm3": 3.88}, "thermal_conductivity": {"method": "Calculated by the harmonic theory of Allen and Feldman, in r²SCAN+rVV10 without spin, by our plane-wave PAW DFT code. That relaxed the cell's atoms again at its volume, to 0.003 eV/Å, and found its force constants by perturbation theory, at 300 eV and Γ. They were interpolated to 4×4×4 wavevectors, with the long-ranged forces of the Born charges. A mode's diffusivity sums its couplings to the others by the heat flux, and we gave that sum's delta function a Gaussian's standard deviation of 0.4 meV, which is four spacings of the lower half of the modes. The modes have Bose–Einstein statistics, and the structure is frozen at every temperature. Anharmonicity, the long free paths of sound waves, any electrons' heat and a film's interfaces are left out.", "known_error": "It usually reads low, and it failed its check on changes. For about 35 chalcogenide glasses and films at room temperature, it gave a median of about 0.75 of the measured value, and 0.6 to 1.15 for eight in ten. Most bulk selenides read about 0.7, as did Ge₂Sb₂Te₅, the best-measured film, while one laboratory's films and two Te-rich glasses mostly read high. It followed the changes among bulk Ge–Ga–Se glasses, but among like tellurides it did worse than assuming none. Other temperatures are unchecked, and many such glasses soften or crystallise below 600 K.", "at_300_k_w_per_m_k": 0.137, "along_x_y_and_z_at_300_k_w_per_m_k": [0.116, 0.169, 0.127], "by_temperature_w_per_m_k": {"100 K": 0.123, "150 K": 0.13, "200 K": 0.134, "250 K": 0.136, "300 K": 0.137, "400 K": 0.139, "500 K": 0.139, "600 K": 0.14}}, "dielectric_response": {"method": "Perturbation theory in r²SCAN+rVV10 by our DFT code, on one shifted k-point, with the ions' part from the harmonic modes at Γ. One soft mode can dominate that part in a cell.", "known_error": "These weren't checked against measurements, and defect levels in a quenched cell's gap can inflate them. In 99 chalcogenide cells the electronic constant was a median 6% above that of a method in VASP, and the static one 9%.", "electronic_dielectric_constant": 6.02, "static_dielectric_constant": 7.25, "mean_born_charges_e": {"As": 1.56, "Se": -0.55, "Si": 2.27}}, "run_times": ["r²SCAN+rVV10 relaxation, perturbation theory with a field and Allen–Feldman sums in our DFT code (100 atoms): 1,191 s on 16 vCPUs (AMD EPYC)."]}